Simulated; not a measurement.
{"formula": "TiNbCu2Si4", "space_group": "P4mm", "property": "relaxed structure and formation energy", "method": {"name": "r²SCAN", "program": "dft", "known_error": "On alloys and other crystals with few anions or none in our tests, it missed measured formation enthalpies by 0.05 eV per atom and volumes by 1.5% on average. Its competing phases and elements may have used any of our builds. Put on one zero, their energies agreed within 0.13 meV per atom in nine of ten, but about one magnetic run in fifty ended in another state."}, "notes": ["A learned potential took the relaxation's first steps, and DFT finished it. No distortion of lower symmetry was looked for, except any that an order of spins or orbitals brings, so the crystal may be unstable against one.", "The hull is built from a list of measured and predicted phases of these elements, in the same method. Most of those were relaxed by a learned potential and then loosely by DFT, which in a few left the potential's cell as it was.", "In our tests the cohesive energies of 22 transition metals missed by 0.4 eV per atom on average, and a compound carries its elements' errors in proportion.", "The states at the Fermi level are averaged over about 0.1 eV.", "A label such as Si1 counts that element's sites, in the structure's order.", "Our list of phases has no other structure of this formula, so none was compared."], "structure": {"cell": {"a": 3.564, "c": 8.679}, "sites": [["Ti", "1a", 0, 0, 0], ["Nb", "1b", 0.5, 0.5, 0.4565], ["Cu", "2c", 0.5, 0, 0.7366], ["Si", "1a", 0, 0, 0.5528], ["Si", "1b", 0.5, 0.5, 0.9217], ["Si", "2c", 0.5, 0, 0.2257]], "relaxed_in": "r²SCAN", "before_relaxation": {"source": "a calculated one from the Open Quantum Materials Database", "space_group": "P4mm", "cell": {"a": 3.579, "c": 8.707}, "sites": [["Ti", "1a", 0, 0, 0], ["Nb", "1b", 0.5, 0.5, 0.4543], ["Cu", "2c", 0.5, 0, 0.7354], ["Si", "1a", 0, 0, 0.5486], ["Si", "1b", 0.5, 0.5, 0.9238], ["Si", "2c", 0.5, 0, 0.2242]]}}, "values": {"formation_energy_eV_per_atom": -0.453, "energy_above_hull_meV_per_atom": 0, "cohesive_energy_eV_per_atom": 5.15, "band_gap_eV": 0.0, "states_at_fermi_level_per_eV_per_atom": 0.18, "unenhanced_sommerfeld_coefficient_mJ_per_K2_per_mol_of_atoms": 0.43, "density_g_per_cm3": 5.73, "volume_Å3_per_atom": 13.78, "magnetic_order": "none", "dimensions_of_bonding": 3, "is_polar": true, "nearest_neighbours_Å": {"Cu–Si": 2.39, "Si–Si": 2.52, "Ti–Si": 2.61, "Nb–Si": 2.65}, "neighbours": {"Ti": "8 Si (4 at 2.61 and 4 at 2.65 Å) and 4 Cu at 2.90 Å [distorted cuboctahedron]", "Nb": "8 Si (4 at 2.65 and 4 at 2.68 Å) and 4 Cu at 3.01 Å [distorted cuboctahedron]", "Cu": "4 Si (2 at 2.39 and 2 at 2.40 Å), 4 Cu at 2.52 Å, 2 Ti at 2.90 Å and 2 Nb at 3.01 Å [cuboctahedron]", "Si1": "4 Cu at 2.39 Å and 4 Nb at 2.65 Å", "Si2": "4 Cu at 2.40 Å and 4 Ti at 2.61 Å", "Si3": "4 Si at 2.52 Å, 2 Ti at 2.65 Å and 2 Nb at 2.68 Å"}, "shortest_distances_of_other_pairs_Å": {"Ti–Ti": 3.56, "Nb–Nb": 3.56}, "lowest_mixture_of_other_formulas": [{"formula": "NbCuSi2", "space_group": "P4/nmm", "share_of_atoms": 0.5, "formation_energy_eV_per_atom": -0.454, "structure_is_from": "Alexandria"}, {"formula": "TiCuSi2", "space_group": "P4/nmm", "share_of_atoms": 0.5, "formation_energy_eV_per_atom": -0.435, "structure_is_by_analogy": true}], "energy_above_that_mixture_meV_per_atom": -8}, "notes_on_the_results": {"notes": ["The formation energy is relative to ω-Ti (lower in r²SCAN than its usual form), bcc Nb, fcc Cu and diamond Si.", "No lower state came from starting with parallel or opposed spins."]}, "run_times": {"relaxation_and_ground_state": ["The learned potential PET-MAD, first guess at the structure, which DFT may not use (8 atoms): 15 s on 4 vCPUs (AMD EPYC).", "r²SCAN single point, 11 runs: from 11 s (8 atoms, 100 k-points, spin-polarised) to 34 s (16 atoms, 144 k-points, spin-polarised, light settings) on 4 vCPUs, summing to 3.4 min.", "r²SCAN single point (16 atoms, 144 k-points, spin-polarised, light settings): 18 s on 16 vCPUs (AMD EPYC).", "r²SCAN relaxation (8 atoms, 384 k-points, 6 steps): 30 s on 4 vCPUs (AMD EPYC).", "r²SCAN single point with band energies (8 atoms, 384 k-points, bands at 205 k-points): 23 s on 4 vCPUs (AMD EPYC).", "Together these used 23 vCPU-minutes."]}}